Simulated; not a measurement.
{"formula": "Sc2Ti4Sn3N3", "space_group": "C2/c", "property": "plasma frequency and Fermi velocity", "method": {"name": "r²SCAN", "program": "The DFT code and BoltzTraP2 26.3.1", "known_error": "In our tests on 28 metals, its plasma frequencies missed the measured ones by 13% in the median and were mostly too high, most of all in the magnets Fe and FeSn, at 1.7 and 2.6 times the measured."}, "notes": ["BoltzTraP2 interpolated the bands from 3472 irreducible k-points. The sums over the Fermi surface are at 300 K, without spin–orbit coupling. The plasma frequency is Drude's, unscreened. All electrons are taken to have one mean free path λ, which isn't calculated. Correlations that make electrons heavier are left out."], "values": {"plasma_frequency_eV": 3.16, "rms_fermi_velocity_1e5_m_per_s": 3.25, "resistivity_times_mean_free_path_1e-16_ohm_m2": 17.4, "lowest_plasma_frequency_eV": 1.94, "highest_plasma_frequency_eV": 3.73, "resistivity_times_mean_free_path_along_best_axis_1e-16_ohm_m2": 12.7, "resistivity_times_mean_free_path_along_worst_axis_1e-16_ohm_m2": 42.1}, "structure": {"cell": {"a": 9.57, "b": 5.533, "c": 14.119, "beta": 103.07}, "sites": [["Sc", "8f", 0.052, 0.0814, 0.9124], ["Ti", "8f", 0.1087, 0.4145, 0.0765], ["Ti", "8f", 0.2254, 0.4182, 0.4236], ["Sn", "4e", 0, 0.5619, 0.25], ["Sn", "8f", 0.1779, 0.0938, 0.2506], ["N", "4c", 0.25, 0.25, 0], ["N", "8f", 0.085, 0.2536, 0.5001]], "relaxed_in": "r²SCAN", "starting_structure": "a calculated one from the Open Quantum Materials Database"}, "ground_state": {"method": "r²SCAN", "program": "dft", "energy_above_hull_meV_per_atom": 38, "magnetic_order": "none"}, "notes_on_the_results": {"notes": ["The plasma frequency is 3.73 eV along a, 3.52 along b and 1.94 normal to the ab plane, with a root mean square of 3.16. On their own k-mesh, these sums have 0.55 states per eV and atom at the Fermi level.", "The resistivity times λ is 12.7 × 10⁻¹⁶ Ω m² at 2° from a, 14.4 along b and 42.1 at 2° from the normal to the ab plane, with a harmonic mean of 17.4."]}, "run_times": {"this_property": ["r²SCAN single point with band energies, 13 runs (24 atoms, 144 k-points): from 25 s (bands at 64 k-points) to 1.8 min (bands at 868 k-points) on 16 vCPUs, summing to 15 min.", "BoltzTraP2, band interpolation and Boltzmann transport, 4 runs (24 atoms, 12 bands): from 3 s (64 irreducible k-points) to 10 s (1,214 irreducible k-points) on 4 vCPUs (AMD EPYC), summing to 21 s.", "BoltzTraP2, band interpolation and Boltzmann transport (24 atoms, 12 bands, 3,472 irreducible k-points): 32 s on 32 vCPUs (Intel Xeon).", "Together these used 4.2 vCPU-hours."]}}